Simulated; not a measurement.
{"material": "amorphous Al₀.₈Nb₀.₂O₁.₇ on GaN", "family": "amorphous insulators on GaN and silicon carbide", "design": {"channel": "GaN", "host": "Al", "guest": "Nb", "share": 0.2, "nitrogen": 0}, "what": "one periodic stack of amorphous Al₀.₈Nb₀.₂O₁.₇ and GaN(0001), with two interfaces", "formula": "Al37Ga120Nb9H18N120O87", "method": "Quenched from the melt with the learned potential PET-MAD, and partly relaxed in r²SCAN with the channel's inner planes held. The barriers use this stack's line-up, HSE06 edges for the channel, and dielectric-dependent PBE0 edges for the vibrating glass. The channel is two mirrored halves, whose backs are capped with hydrogen and face each other across a gap.", "check_against_measurements": {"summary": "Barriers for holes were compared with 18 photoemission values from three groups, mostly of simple oxides on GaN. A change of insulator within one group's values was 0.63 eV off, against 1.03 eV for predicting no change, but among the metal oxides alone it was hardly better than predicting no change. Barriers for electrons failed the same check (1.6 eV off, no better than no change), and oxynitrides, the interface's own dipole and the other properties are unchecked.", "properties": {"barrier for holes": {"bar": "missed, with an error in a change of 0.63 eV, where 0.5 was allowed and predicting no change gives 1.03", "least_change_taken_as_resolved": "0.65 eV"}}, "failed": {"barrier for electrons": "an error in a change of 1.63 eV, against a bar of 0.50 and 1.60 for predicting no change"}}, "known_limit": "Against 12 measured cases on GaN and SiC, ten of this method's conduction edges were within about 0.8 eV, as often high as low. MgO's was about 3 eV too low, and that of an oxide of Al and Ti 1.5 eV too high. So a change in the barrier for electrons between insulators was no better than predicting none.", "caveats": ["By our own rule, a cell is partly crystallised if its cations' strongest Bragg peak is over half a perfect crystal's. Glassy ones have 0.15 to 0.4 of it, and some lie between.", "The hybrid's gaps of these glasses can miss those of real films by about 2 eV either way. Silica's is 9.9 eV against a measured 8.9 (Afanas'ev and Stesmans, 2000), and MgO's barriers on GaN are 2.3 eV for holes and 0.1 for electrons, against a measured 1.2 and 2.8 (Supardan and colleagues, 2019)."], "against_photoemission": "This very pair wasn't compared. In the check's Al₂O₃ on GaN, the insulator's conduction edge over the channel's valence edge is 0.13 eV above the median of 3 series of measurements (whose values span 0.8 eV), and the barrier for holes is within 0.1 eV of the median of 2 series of measurements (whose values span 0.8 eV). This design may miss by another amount.", "quench_ps": 14.1, "partly_crystallised": false, "strongest_bragg_peak_of_the_cations": 0.224, "barriers_ev": {"electrons": 1.564, "holes": 1.955}, "r2scan_gap_at_one_k_point_ev": 1.909, "largest_force_left_ev_angstrom": 0.118, "structure_from_learned_potential": {"lattice_angstrom": [[9.567, 5.524, 0.0], [-9.567, 5.524, 0.0], [0.0, 0.0, 45.86]], "sites_fractional": [["Ga", 0.0005, 0.5026, 0.6151], ["Ga", 0.1677, 0.8343, 0.6142], ["Ga", 0.9997, 0.0016, 0.605], ["Ga", 0.1651, 0.3364, 0.61], ["Ga", 0.3342, 0.6692, 0.6112], ["Ga", 0.3282, 0.1635, 0.613], ["Ga", 0.4973, 0.4989, 0.6107], ["Ga", 0.6638, 0.8333, 0.6138], ["Ga", 0.4979, 0.0005, 0.614], ["Ga", 0.6677, 0.3353, 0.6101], ["Ga", 0.8277, 0.6634, 0.6142], ["Ga", 0.833, 0.1712, 0.6112], ["N", 0.1654, 0.6661, 0.5988], ["N", 0.3319, 0.999, 0.5984], ["N", 0.1647, 0.1692, 0.5967], ["N", 0.3338, 0.5014, 0.5966], ["N", 0.5002, 0.8352, 0.5979], ["N", 0.4965, 0.3308, 0.5981], ["N", 0.6648, 0.6679, 0.5986], ["N", 0.8325, 0.0027, 0.5978], ["N", 0.6648, 0.1672, 0.5973], ["N", 0.8354, 0.5049, 0.5979], ["N", 0.9958, 0.8311, 0.5992], ["N", 0.9985, 0.3355, 0.5976], ["Ga", 0.166, 0.6659, 0.5562], ["Ga", 0.3336, 0.9994, 0.5561], ["Ga", 0.1681, 0.1683, 0.5542], ["Ga", 0.334, 0.5009, 0.5548], ["Ga", 0.5001, 0.834, 0.5558], ["Ga", 0.4994, 0.3327, 0.5554], ["Ga", 0.6669, 0.6674, 0.5559], ["Ga", 0.8315, 0.0003, 0.5548], ["Ga", 0.6656, 0.1661, 0.5553], ["Ga", 0.8346, 0.5011, 0.5557], ["Ga", 0.9995, 0.8308, 0.5554], ["Ga", 0.9994, 0.3342, 0.5554], ["N", 0.0, 0.5, 0.5412], ["N", 0.1667, 0.8333, 0.5412], ["N", 0.0, 0.0, 0.5412], ["N", 0.1667, 0.3333, 0.5412], ["N", 0.3333, 0.6667, 0.5412], ["N", 0.3333, 0.1667, 0.5412], ["N", 0.5, 0.5, 0.5412], ["N", 0.6667, 0.8333, 0.5412], ["N", 0.5, 0.0, 0.5412], ["N", 0.6667, 0.3333, 0.5412], ["N", 0.8333, 0.6667, 0.5412], ["N", 0.8333, 0.1667, 0.5412], ["Ga", 0.0, 0.5, 0.4985], ["Ga", 0.1667, 0.8333, 0.4985], ["Ga", 0.0, 0.0, 0.4985], ["Ga", 0.1667, 0.3333, 0.4985], ["Ga", 0.3333, 0.6667, 0.4985], ["Ga", 0.3333, 0.1667, 0.4985], ["Ga", 0.5, 0.5, 0.4985], ["Ga", 0.6667, 0.8333, 0.4985], ["Ga", 0.5, 0.0, 0.4985], ["Ga", 0.6667, 0.3333, 0.4985], ["Ga", 0.8333, 0.6667, 0.4985], ["Ga", 0.8333, 0.1667, 0.4985], ["N", 0.1667, 0.6667, 0.4846], ["N", 0.3333, 1.0, 0.4846], ["N", 0.1667, 0.1667, 0.4846], ["N", 0.3333, 0.5, 0.4846], ["N", 0.5, 0.8333, 0.4846], ["N", 0.5, 0.3333, 0.4846], ["N", 0.6667, 0.6667, 0.4846], ["N", 0.8333, 1.0, 0.4846], ["N", 0.6667, 0.1667, 0.4846], ["N", 0.8333, 0.5, 0.4846], ["N", 0.0, 0.8333, 0.4846], ["N", 1.0, 0.3333, 0.4846], ["Ga", 0.1667, 0.6667, 0.4419], ["Ga", 0.3333, 1.0, 0.4419], ["Ga", 0.1667, 0.1667, 0.4419], ["Ga", 0.3333, 0.5, 0.4419], ["Ga", 0.5, 0.8333, 0.4419], ["Ga", 0.5, 0.3333, 0.4419], ["Ga", 0.6667, 0.6667, 0.4419], ["Ga", 0.8333, 1.0, 0.4419], ["Ga", 0.6667, 0.1667, 0.4419], ["Ga", 0.8333, 0.5, 0.4419], ["Ga", 0.0, 0.8333, 0.4419], ["Ga", 1.0, 0.3333, 0.4419], ["N", 0.0, 0.5, 0.428], ["N", 0.1667, 0.8333, 0.428], ["N", 0.0, 0.0, 0.428], ["N", 0.1667, 0.3333, 0.428], ["N", 0.3333, 0.6667, 0.428], ["N", 0.3333, 0.1667, 0.428], ["N", 0.5, 0.5, 0.428], ["N", 0.6667, 0.8333, 0.428], ["N", 0.5, 0.0, 0.428], ["N", 0.6667, 0.3333, 0.428], ["N", 0.8333, 0.6667, 0.428], ["N", 0.8333, 0.1667, 0.428], ["Ga", 0.0, 0.5, 0.3853], ["Ga", 0.1667, 0.8333, 0.3853], ["Ga", 0.0, 0.0, 0.3853], ["Ga", 0.1667, 0.3333, 0.3853], ["Ga", 0.3333, 0.6667, 0.3853], ["Ga", 0.3333, 0.1667, 0.3853], ["Ga", 0.5, 0.5, 0.3853], ["Ga", 0.6667, 0.8333, 0.3853], ["Ga", 0.5, 0.0, 0.3853], ["Ga", 0.6667, 0.3333, 0.3853], ["Ga", 0.8333, 0.6667, 0.3853], ["Ga", 0.8333, 0.1667, 0.3853], ["N", 0.1667, 0.6667, 0.3713], ["N", 0.3333, 1.0, 0.3713], ["N", 0.1667, 0.1667, 0.3713], ["N", 0.3333, 0.5, 0.3713], ["N", 0.5, 0.8333, 0.3713], ["N", 0.5, 0.3333, 0.3713], ["N", 0.6667, 0.6667, 0.3713], ["N", 0.8333, 1.0, 0.3713], ["N", 0.6667, 0.1667, 0.3713], ["N", 0.8333, 0.5, 0.3713], ["N", 0.0, 0.8333, 0.3713], ["N", 1.0, 0.3333, 0.3713], ["H", 0.3333, 1.0, 0.3491], ["H", 0.1667, 0.1667, 0.3491], ["H", 0.3333, 0.5, 0.3491], ["H", 0.5, 0.8333, 0.3491], ["H", 0.6667, 0.6667, 0.3491], ["H", 0.6667, 0.1667, 0.3491], ["H", 0.8333, 0.5, 0.3491], ["H", 0.0, 0.8333, 0.3491], ["H", 1.0, 0.3333, 0.3491], ["Ga", 0.9992, 0.5006, 0.0001], ["Ga", 0.1663, 0.8282, 0.9983], ["Ga", 0.0037, 0.9996, 0.9993], ["Ga", 0.1686, 0.3392, 0.0003], ["Ga", 0.3363, 0.6632, 0.0015], ["Ga", 0.3343, 0.1674, 0.9991], ["Ga", 0.5012, 0.4985, 0.0025], ["Ga", 0.672, 0.834, 0.0023], ["Ga", 0.5022, 0.0028, 0.0], ["Ga", 0.6676, 0.3362, 0.0003], ["Ga", 0.8333, 0.6666, 0.003], ["Ga", 0.8384, 0.1673, 0.9991], ["N", 0.1689, 0.6637, 0.0138], ["N", 0.333, 0.9994, 0.0127], ["N", 0.1676, 0.1692, 0.0124], ["N", 0.3345, 0.4983, 0.0158], ["N", 0.5031, 0.836, 0.0141], ["N", 0.499, 0.3291, 0.0149], ["N", 0.666, 0.6659, 0.0156], ["N", 0.8388, 0.001, 0.0142], ["N", 0.67, 0.1689, 0.0129], ["N", 0.8341, 0.5002, 0.015], ["N", 0.0034, 0.834, 0.0144], ["N", 0.0021, 0.336, 0.0146], ["Ga", 0.1666, 0.6662, 0.0563], ["Ga", 0.333, 0.9997, 0.0558], ["Ga", 0.1669, 0.1672, 0.0559], ["Ga", 0.333, 0.4995, 0.0574], ["Ga", 0.5003, 0.8338, 0.0567], ["Ga", 0.4997, 0.3321, 0.0569], ["Ga", 0.6664, 0.6664, 0.0576], ["Ga", 0.8349, 0.0009, 0.0566], ["Ga", 0.6675, 0.1671, 0.056], ["Ga", 0.8336, 0.4995, 0.0571], ["Ga", 0.0013, 0.834, 0.0566], ["Ga", 0.0004, 0.334, 0.0566], ["N", 0.0, 0.5, 0.0706], ["N", 0.1667, 0.8333, 0.0706], ["N", 0.0, 0.0, 0.0706], ["N", 0.1667, 0.3333, 0.0706], ["N", 0.3333, 0.6667, 0.0706], ["N", 0.3333, 0.1667, 0.0706], ["N", 0.5, 0.5, 0.0706], ["N", 0.6667, 0.8333, 0.0706], ["N", 0.5, 0.0, 0.0706], ["N", 0.6667, 0.3333, 0.0706], ["N", 0.8333, 0.6667, 0.0706], ["N", 0.8333, 0.1667, 0.0706], ["Ga", 0.0, 0.5, 0.1133], ["Ga", 0.1667, 0.8333, 0.1133], ["Ga", 0.0, 0.0, 0.1133], ["Ga", 0.1667, 0.3333, 0.1133], ["Ga", 0.3333, 0.6667, 0.1133], ["Ga", 0.3333, 0.1667, 0.1133], ["Ga", 0.5, 0.5, 0.1133], ["Ga", 0.6667, 0.8333, 0.1133], ["Ga", 0.5, 0.0, 0.1133], ["Ga", 0.6667, 0.3333, 0.1133], ["Ga", 0.8333, 0.6667, 0.1133], ["Ga", 0.8333, 0.1667, 0.1133], ["N", 0.1667, 0.6667, 0.1272], ["N", 0.3333, 1.0, 0.1272], ["N", 0.1667, 0.1667, 0.1272], ["N", 0.3333, 0.5, 0.1272], ["N", 0.5, 0.8333, 0.1272], ["N", 0.5, 0.3333, 0.1272], ["N", 0.6667, 0.6667, 0.1272], ["N", 0.8333, 1.0, 0.1272], ["N", 0.6667, 0.1667, 0.1272], ["N", 0.8333, 0.5, 0.1272], ["N", 0.0, 0.8333, 0.1272], ["N", 1.0, 0.3333, 0.1272], ["Ga", 0.1667, 0.6667, 0.1699], ["Ga", 0.3333, 1.0, 0.1699], ["Ga", 0.1667, 0.1667, 0.1699], ["Ga", 0.3333, 0.5, 0.1699], ["Ga", 0.5, 0.8333, 0.1699], ["Ga", 0.5, 0.3333, 0.1699], ["Ga", 0.6667, 0.6667, 0.1699], ["Ga", 0.8333, 1.0, 0.1699], ["Ga", 0.6667, 0.1667, 0.1699], ["Ga", 0.8333, 0.5, 0.1699], ["Ga", 0.0, 0.8333, 0.1699], ["Ga", 1.0, 0.3333, 0.1699], ["N", 0.0, 0.5, 0.1839], ["N", 0.1667, 0.8333, 0.1839], ["N", 0.0, 0.0, 0.1839], ["N", 0.1667, 0.3333, 0.1839], ["N", 0.3333, 0.6667, 0.1839], ["N", 0.3333, 0.1667, 0.1839], ["N", 0.5, 0.5, 0.1839], ["N", 0.6667, 0.8333, 0.1839], ["N", 0.5, 0.0, 0.1839], ["N", 0.6667, 0.3333, 0.1839], ["N", 0.8333, 0.6667, 0.1839], ["N", 0.8333, 0.1667, 0.1839], ["Ga", 0.0, 0.5, 0.2265], ["Ga", 0.1667, 0.8333, 0.2265], ["Ga", 0.0, 0.0, 0.2265], ["Ga", 0.1667, 0.3333, 0.2265], ["Ga", 0.3333, 0.6667, 0.2265], ["Ga", 0.3333, 0.1667, 0.2265], ["Ga", 0.5, 0.5, 0.2265], ["Ga", 0.6667, 0.8333, 0.2265], ["Ga", 0.5, 0.0, 0.2265], ["Ga", 0.6667, 0.3333, 0.2265], ["Ga", 0.8333, 0.6667, 0.2265], ["Ga", 0.8333, 0.1667, 0.2265], ["N", 0.1667, 0.6667, 0.2405], ["N", 0.3333, 1.0, 0.2405], ["N", 0.1667, 0.1667, 0.2405], ["N", 0.3333, 0.5, 0.2405], ["N", 0.5, 0.8333, 0.2405], ["N", 0.5, 0.3333, 0.2405], ["N", 0.6667, 0.6667, 0.2405], ["N", 0.8333, 1.0, 0.2405], ["N", 0.6667, 0.1667, 0.2405], ["N", 0.8333, 0.5, 0.2405], ["N", 0.0, 0.8333, 0.2405], ["N", 1.0, 0.3333, 0.2405], ["H", 0.3333, 1.0, 0.2627], ["H", 0.1667, 0.1667, 0.2627], ["H", 0.3333, 0.5, 0.2627], ["H", 0.5, 0.8333, 0.2627], ["H", 0.6667, 0.6667, 0.2627], ["H", 0.6667, 0.1667, 0.2627], ["H", 0.8333, 0.5, 0.2627], ["H", 0.0, 0.8333, 0.2627], ["H", 1.0, 0.3333, 0.2627], ["O", 0.6353, 0.4216, 0.8027], ["O", 0.1417, 0.6505, 0.8139], ["Al", 0.755, 0.159, 0.7269], ["O", 0.1907, 0.3145, 0.7577], ["Al", 0.3991, 0.4619, 0.8846], ["Al", 0.8547, 0.3548, 0.8364], ["O", 0.5159, 0.9847, 0.9594], ["O", 0.6293, 0.3567, 0.748], ["O", 0.9983, 0.8001, 0.7025], ["O", 0.6953, 0.0025, 0.7035], ["Al", 0.8234, 0.3324, 0.666], ["Al", 0.8023, 0.6898, 0.8964], ["O", 0.9694, 0.8856, 0.7614], ["Al", 0.3496, 0.4907, 0.9429], ["Al", 0.671, 0.0087, 0.6644], ["O", 0.5392, 0.4862, 0.8612], ["Al", 0.8911, 0.0726, 0.8346], ["Nb", 0.5149, 0.0466, 0.9155], ["O", 0.8012, 0.1779, 0.8311], ["Al", 0.52, 0.8247, 0.9501], ["O", 0.5032, 0.2959, 0.6909], ["Nb", 0.3323, 0.4983, 0.6719], ["Al", 0.3231, 0.1775, 0.685], ["O", 0.37, 0.576, 0.9079], ["Nb", 0.2813, 0.0195, 0.8633], ["Nb", 0.3327, 0.4726, 0.7818], ["O", 0.518, 0.9171, 0.8096], ["O", 0.1893, 0.3667, 0.6495], ["O", 0.9529, 0.7516, 0.918], ["Al", 0.0254, 0.1871, 0.8868], ["Al", 0.9689, 0.9193, 0.7234], ["O", 0.0112, 0.9701, 0.9585], ["O", 0.44, 0.8335, 0.9167], ["O", 0.7588, 0.2911, 0.7023], ["O", 0.3832, 0.6149, 0.8127], ["O", 0.7338, 0.3938, 0.855], ["O", 0.2208, 0.4991, 0.7059], ["Nb", 0.0646, 0.5284, 0.7852], ["Al", 0.0015, 0.3371, 0.9462], ["O", 0.9572, 0.4722, 0.9599], ["O", 0.141, 0.8077, 0.6521], ["O", 0.9429, 0.2397, 0.7231], ["Al", 0.4134, 0.9935, 0.7968], ["O", 0.9758, 0.4709, 0.6537], ["Al", 0.4743, 0.7758, 0.8337], ["O", 0.0189, 0.4584, 0.8555], ["O", 0.2294, 0.7754, 0.7126], ["O", 0.6621, 0.6904, 0.8135], ["O", 0.4798, 0.5148, 0.7568], ["O", 0.0734, 0.0907, 0.7155], ["O", 0.3072, 0.9862, 0.8261], ["O", 0.8183, 0.6628, 0.963], ["O", 0.1481, 0.6516, 0.9054], ["O", 0.8649, 0.412, 0.7995], ["O", 0.1101, 0.1352, 0.9099], ["Al", 0.8454, 0.8251, 0.9451], ["Al", 0.3702, 0.9463, 0.7295], ["Al", 0.0152, 0.48, 0.8932], ["O", 0.5551, 0.2422, 0.9126], ["Nb", 0.6101, 0.8118, 0.719], ["O", 0.6852, 0.8378, 0.9613], ["Al", 0.686, 0.0814, 0.7994], ["O", 0.3343, 0.1742, 0.9577], ["Al", 0.2714, 0.6556, 0.7261], ["O", 0.2722, 0.1329, 0.6499], ["O", 0.5443, 0.0901, 0.7268], ["O", 0.5701, 0.1579, 0.8002], ["O", 0.8555, 0.4397, 0.9095], ["O", 0.2857, 0.0193, 0.7035], ["O", 0.7913, 0.9986, 0.7997], ["Al", 0.8171, 0.5119, 0.9435], ["O", 0.3858, 0.3684, 0.9163], ["O", 0.6858, 0.3556, 0.6504], ["Al", 0.2381, 0.2844, 0.8383], ["O", 0.7807, 0.634, 0.6539], ["O", 0.4435, 0.8077, 0.7318], ["O", 0.3051, 0.1962, 0.8598], ["O", 0.812, 0.1743, 0.6521], ["O", 0.028, 0.3353, 0.9072], ["Al", 0.9404, 0.7106, 0.7675], ["O", 0.88, 0.1815, 0.961], ["Al", 0.6862, 0.3092, 0.7803], ["O", 0.6908, 0.8709, 0.6523], ["Al", 0.127, 0.7897, 0.9238], ["O", 0.9273, 0.9316, 0.825], ["O", 0.2863, 0.3131, 0.6963], ["O", 0.2315, 0.5729, 0.7608], ["Nb", 0.1245, 0.2784, 0.7207], ["O", 0.7588, 0.8139, 0.9101], ["O", 0.0981, 0.8723, 0.8637], ["Al", 0.8242, 0.707, 0.6885], ["O", 0.4441, 0.0112, 0.8776], ["O", 0.3207, 0.9382, 0.7655], ["O", 0.1622, 0.7974, 0.9603], ["O", 0.5933, 0.8185, 0.8621], ["O", 0.3167, 0.701, 0.8572], ["O", 0.6947, 0.5452, 0.7043], ["Al", 0.7081, 0.9196, 0.8884], ["O", 0.9133, 0.7102, 0.8059], ["Al", 0.5945, 0.2567, 0.7155], ["Al", 0.3244, 0.6969, 0.8948], ["Nb", 0.7971, 0.8306, 0.7883], ["O", 0.1311, 0.4137, 0.8062], ["O", 0.1759, 0.3879, 0.9599], ["O", 0.3552, 0.6502, 0.651], ["Nb", 0.6731, 0.5396, 0.832], ["O", 0.675, 0.0468, 0.9085], ["O", 0.489, 0.4792, 0.6521], ["O", 0.2698, 0.4341, 0.8589], ["O", 0.7638, 0.6492, 0.7608], ["Al", 0.6918, 0.3853, 0.892], ["O", 0.5095, 0.6444, 0.7008], ["O", 0.0102, 0.6126, 0.7558], ["O", 0.798, 0.8307, 0.7084], ["O", 0.2449, 0.9722, 0.914], ["O", 0.6776, 0.8321, 0.7582], ["O", 0.474, 0.4671, 0.9634], ["Al", 0.1772, 0.0705, 0.9346], ["O", 0.8277, 0.6792, 0.8596], ["O", 0.3339, 0.3402, 0.8064], ["O", 0.6582, 0.3708, 0.9607], ["O", 0.8624, 0.0474, 0.8741], ["O", 0.5197, 0.0035, 0.6531], ["O", 0.7507, 0.187, 0.7655], ["Al", 0.2067, 0.5392, 0.8369], ["Al", 0.967, 0.8083, 0.838], ["Al", 0.1669, 0.8502, 0.6875], ["O", 0.6911, 0.5236, 0.9125], ["Al", 0.6298, 0.5154, 0.7415], ["O", 0.0628, 0.1969, 0.8472], ["Al", 0.4918, 0.3364, 0.9412], ["Al", 0.621, 0.454, 0.6695], ["O", 0.3898, 0.6601, 0.9629]]}, "structure_after_r2scan": {"lattice_angstrom": [[9.567, 5.524, 0.0], [-9.567, 5.524, 0.0], [0.0, 0.0, 45.86]], "sites_fractional": [["Ga", 0.9998, 0.5021, 0.6146], ["Ga", 0.1678, 0.8338, 0.6139], ["Ga", 0.0004, 0.0018, 0.6054], ["Ga", 0.1653, 0.3363, 0.6098], ["Ga", 0.3346, 0.6689, 0.611], ["Ga", 0.3282, 0.1628, 0.6127], ["Ga", 0.4972, 0.4984, 0.6106], ["Ga", 0.6645, 0.8335, 0.6134], ["Ga", 0.4984, 0.0005, 0.6136], ["Ga", 0.6674, 0.3348, 0.6099], ["Ga", 0.8277, 0.6632, 0.6141], ["Ga", 0.8333, 0.171, 0.6109], ["N", 0.1657, 0.6658, 0.5987], ["N", 0.3321, 0.9987, 0.5983], ["N", 0.1653, 0.1694, 0.5966], ["N", 0.3342, 0.5013, 0.5966], ["N", 0.5003, 0.8348, 0.5977], ["N", 0.4967, 0.3307, 0.5981], ["N", 0.6648, 0.6674, 0.5986], ["N", 0.8331, 0.0027, 0.5977], ["N", 0.6653, 0.1675, 0.5972], ["N", 0.835, 0.5046, 0.5978], ["N", 0.996, 0.8311, 0.5992], ["N", 0.9989, 0.3355, 0.5975], ["Ga", 0.1661, 0.6659, 0.5561], ["Ga", 0.3337, 0.9994, 0.556], ["Ga", 0.1681, 0.1684, 0.5543], ["Ga", 0.334, 0.5009, 0.5547], ["Ga", 0.5, 0.8339, 0.5557], ["Ga", 0.4994, 0.3327, 0.5554], ["Ga", 0.6669, 0.6672, 0.5559], ["Ga", 0.8317, 0.0004, 0.5548], ["Ga", 0.6656, 0.1662, 0.5552], ["Ga", 0.8345, 0.5012, 0.5557], ["Ga", 0.9994, 0.8308, 0.5555], ["Ga", 0.9995, 0.3342, 0.5553], ["N", 0.0, 0.5, 0.5412], ["N", 0.1667, 0.8333, 0.5412], ["N", 0.0, 0.0, 0.5412], ["N", 0.1667, 0.3333, 0.5412], ["N", 0.3333, 0.6667, 0.5412], ["N", 0.3333, 0.1667, 0.5412], ["N", 0.5, 0.5, 0.5412], ["N", 0.6667, 0.8333, 0.5412], ["N", 0.5, 0.0, 0.5412], ["N", 0.6667, 0.3333, 0.5412], ["N", 0.8333, 0.6667, 0.5412], ["N", 0.8333, 0.1667, 0.5412], ["Ga", 0.0, 0.5, 0.4985], ["Ga", 0.1667, 0.8333, 0.4985], ["Ga", 0.0, 0.0, 0.4985], ["Ga", 0.1667, 0.3333, 0.4985], ["Ga", 0.3333, 0.6667, 0.4985], ["Ga", 0.3333, 0.1667, 0.4985], ["Ga", 0.5, 0.5, 0.4985], ["Ga", 0.6667, 0.8333, 0.4985], ["Ga", 0.5, 0.0, 0.4985], ["Ga", 0.6667, 0.3333, 0.4985], ["Ga", 0.8333, 0.6667, 0.4985], ["Ga", 0.8333, 0.1667, 0.4985], ["N", 0.1667, 0.6667, 0.4846], ["N", 0.3333, 1.0, 0.4846], ["N", 0.1667, 0.1667, 0.4846], ["N", 0.3333, 0.5, 0.4846], ["N", 0.5, 0.8333, 0.4846], ["N", 0.5, 0.3333, 0.4846], ["N", 0.6667, 0.6667, 0.4846], ["N", 0.8333, 1.0, 0.4846], ["N", 0.6667, 0.1667, 0.4846], ["N", 0.8333, 0.5, 0.4846], ["N", 0.0, 0.8333, 0.4846], ["N", 1.0, 0.3333, 0.4846], ["Ga", 0.1667, 0.6667, 0.4419], ["Ga", 0.3333, 1.0, 0.4419], ["Ga", 0.1667, 0.1667, 0.4419], ["Ga", 0.3333, 0.5, 0.4419], ["Ga", 0.5, 0.8333, 0.4419], ["Ga", 0.5, 0.3333, 0.4419], ["Ga", 0.6667, 0.6667, 0.4419], ["Ga", 0.8333, 1.0, 0.4419], ["Ga", 0.6667, 0.1667, 0.4419], ["Ga", 0.8333, 0.5, 0.4419], ["Ga", 0.0, 0.8333, 0.4419], ["Ga", 1.0, 0.3333, 0.4419], ["N", 0.0, 0.5, 0.428], ["N", 0.1667, 0.8333, 0.428], ["N", 0.0, 0.0, 0.428], ["N", 0.1667, 0.3333, 0.428], ["N", 0.3333, 0.6667, 0.428], ["N", 0.3333, 0.1667, 0.428], ["N", 0.5, 0.5, 0.428], ["N", 0.6667, 0.8333, 0.428], ["N", 0.5, 0.0, 0.428], ["N", 0.6667, 0.3333, 0.428], ["N", 0.8333, 0.6667, 0.428], ["N", 0.8333, 0.1667, 0.428], ["Ga", 0.0, 0.5, 0.3853], ["Ga", 0.1667, 0.8333, 0.3853], ["Ga", 0.0, 0.0, 0.3853], ["Ga", 0.1667, 0.3333, 0.3853], ["Ga", 0.3333, 0.6667, 0.3853], ["Ga", 0.3333, 0.1667, 0.3853], ["Ga", 0.5, 0.5, 0.3853], ["Ga", 0.6667, 0.8333, 0.3853], ["Ga", 0.5, 0.0, 0.3853], ["Ga", 0.6667, 0.3333, 0.3853], ["Ga", 0.8333, 0.6667, 0.3853], ["Ga", 0.8333, 0.1667, 0.3853], ["N", 0.1667, 0.6667, 0.3713], ["N", 0.3333, 1.0, 0.3713], ["N", 0.1667, 0.1667, 0.3713], ["N", 0.3333, 0.5, 0.3713], ["N", 0.5, 0.8333, 0.3713], ["N", 0.5, 0.3333, 0.3713], ["N", 0.6667, 0.6667, 0.3713], ["N", 0.8333, 1.0, 0.3713], ["N", 0.6667, 0.1667, 0.3713], ["N", 0.8333, 0.5, 0.3713], ["N", 0.0, 0.8333, 0.3713], ["N", 1.0, 0.3333, 0.3713], ["H", 0.3333, 1.0, 0.3491], ["H", 0.1667, 0.1667, 0.3491], ["H", 0.3333, 0.5, 0.3491], ["H", 0.5, 0.8333, 0.3491], ["H", 0.6667, 0.6667, 0.3491], ["H", 0.6667, 0.1667, 0.3491], ["H", 0.8333, 0.5, 0.3491], ["H", 0.0, 0.8333, 0.3491], ["H", 1.0, 0.3333, 0.3491], ["Ga", 0.9988, 0.5002, 0.9995], ["Ga", 0.1664, 0.8274, 0.9989], ["Ga", 0.0038, 0.9985, 0.9993], ["Ga", 0.1679, 0.3381, 0.0001], ["Ga", 0.3335, 0.6606, 0.0017], ["Ga", 0.334, 0.1668, 0.9986], ["Ga", 0.5006, 0.4976, 0.0022], ["Ga", 0.6684, 0.8339, 0.003], ["Ga", 0.5013, 0.0042, 0.0002], ["Ga", 0.669, 0.3384, 0.9991], ["Ga", 0.8327, 0.6676, 0.0021], ["Ga", 0.8377, 0.167, 0.9987], ["N", 0.1677, 0.6623, 0.014], ["N", 0.3324, 0.9995, 0.0129], ["N", 0.1674, 0.1684, 0.0122], ["N", 0.3341, 0.4968, 0.0157], ["N", 0.5003, 0.8355, 0.014], ["N", 0.4997, 0.3288, 0.0144], ["N", 0.665, 0.666, 0.0154], ["N", 0.8378, 0.0002, 0.0139], ["N", 0.6702, 0.1701, 0.0125], ["N", 0.8345, 0.5018, 0.0143], ["N", 0.003, 0.8334, 0.0144], ["N", 0.0015, 0.3355, 0.0143], ["Ga", 0.1662, 0.6657, 0.0565], ["Ga", 0.3329, 1.0, 0.056], ["Ga", 0.1669, 0.1672, 0.0559], ["Ga", 0.333, 0.4992, 0.0574], ["Ga", 0.4997, 0.8338, 0.0569], ["Ga", 0.4999, 0.332, 0.0566], ["Ga", 0.6664, 0.6662, 0.0575], ["Ga", 0.835, 0.0011, 0.0566], ["Ga", 0.6677, 0.1677, 0.0558], ["Ga", 0.8336, 0.4999, 0.0567], ["Ga", 0.0009, 0.8337, 0.0566], ["Ga", 0.0004, 0.3341, 0.0564], ["N", 0.0, 0.5, 0.0706], ["N", 0.1667, 0.8333, 0.0706], ["N", 0.0, 0.0, 0.0706], ["N", 0.1667, 0.3333, 0.0706], ["N", 0.3333, 0.6667, 0.0706], ["N", 0.3333, 0.1667, 0.0706], ["N", 0.5, 0.5, 0.0706], ["N", 0.6667, 0.8333, 0.0706], ["N", 0.5, 0.0, 0.0706], ["N", 0.6667, 0.3333, 0.0706], ["N", 0.8333, 0.6667, 0.0706], ["N", 0.8333, 0.1667, 0.0706], ["Ga", 0.0, 0.5, 0.1133], ["Ga", 0.1667, 0.8333, 0.1133], ["Ga", 0.0, 0.0, 0.1133], ["Ga", 0.1667, 0.3333, 0.1133], ["Ga", 0.3333, 0.6667, 0.1133], ["Ga", 0.3333, 0.1667, 0.1133], ["Ga", 0.5, 0.5, 0.1133], ["Ga", 0.6667, 0.8333, 0.1133], ["Ga", 0.5, 0.0, 0.1133], ["Ga", 0.6667, 0.3333, 0.1133], ["Ga", 0.8333, 0.6667, 0.1133], ["Ga", 0.8333, 0.1667, 0.1133], ["N", 0.1667, 0.6667, 0.1272], ["N", 0.3333, 1.0, 0.1272], ["N", 0.1667, 0.1667, 0.1272], ["N", 0.3333, 0.5, 0.1272], ["N", 0.5, 0.8333, 0.1272], ["N", 0.5, 0.3333, 0.1272], ["N", 0.6667, 0.6667, 0.1272], ["N", 0.8333, 1.0, 0.1272], ["N", 0.6667, 0.1667, 0.1272], ["N", 0.8333, 0.5, 0.1272], ["N", 0.0, 0.8333, 0.1272], ["N", 1.0, 0.3333, 0.1272], ["Ga", 0.1667, 0.6667, 0.1699], ["Ga", 0.3333, 1.0, 0.1699], ["Ga", 0.1667, 0.1667, 0.1699], ["Ga", 0.3333, 0.5, 0.1699], ["Ga", 0.5, 0.8333, 0.1699], ["Ga", 0.5, 0.3333, 0.1699], ["Ga", 0.6667, 0.6667, 0.1699], ["Ga", 0.8333, 1.0, 0.1699], ["Ga", 0.6667, 0.1667, 0.1699], ["Ga", 0.8333, 0.5, 0.1699], ["Ga", 0.0, 0.8333, 0.1699], ["Ga", 1.0, 0.3333, 0.1699], ["N", 0.0, 0.5, 0.1839], ["N", 0.1667, 0.8333, 0.1839], ["N", 0.0, 0.0, 0.1839], ["N", 0.1667, 0.3333, 0.1839], ["N", 0.3333, 0.6667, 0.1839], ["N", 0.3333, 0.1667, 0.1839], ["N", 0.5, 0.5, 0.1839], ["N", 0.6667, 0.8333, 0.1839], ["N", 0.5, 0.0, 0.1839], ["N", 0.6667, 0.3333, 0.1839], ["N", 0.8333, 0.6667, 0.1839], ["N", 0.8333, 0.1667, 0.1839], ["Ga", 0.0, 0.5, 0.2265], ["Ga", 0.1667, 0.8333, 0.2265], ["Ga", 0.0, 0.0, 0.2265], ["Ga", 0.1667, 0.3333, 0.2265], ["Ga", 0.3333, 0.6667, 0.2265], ["Ga", 0.3333, 0.1667, 0.2265], ["Ga", 0.5, 0.5, 0.2265], ["Ga", 0.6667, 0.8333, 0.2265], ["Ga", 0.5, 0.0, 0.2265], ["Ga", 0.6667, 0.3333, 0.2265], ["Ga", 0.8333, 0.6667, 0.2265], ["Ga", 0.8333, 0.1667, 0.2265], ["N", 0.1667, 0.6667, 0.2405], ["N", 0.3333, 1.0, 0.2405], ["N", 0.1667, 0.1667, 0.2405], ["N", 0.3333, 0.5, 0.2405], ["N", 0.5, 0.8333, 0.2405], ["N", 0.5, 0.3333, 0.2405], ["N", 0.6667, 0.6667, 0.2405], ["N", 0.8333, 1.0, 0.2405], ["N", 0.6667, 0.1667, 0.2405], ["N", 0.8333, 0.5, 0.2405], ["N", 0.0, 0.8333, 0.2405], ["N", 1.0, 0.3333, 0.2405], ["H", 0.3333, 1.0, 0.2627], ["H", 0.1667, 0.1667, 0.2627], ["H", 0.3333, 0.5, 0.2627], ["H", 0.5, 0.8333, 0.2627], ["H", 0.6667, 0.6667, 0.2627], ["H", 0.6667, 0.1667, 0.2627], ["H", 0.8333, 0.5, 0.2627], ["H", 0.0, 0.8333, 0.2627], ["H", 1.0, 0.3333, 0.2627], ["O", 0.6343, 0.4194, 0.8023], ["O", 0.1408, 0.6506, 0.8139], ["Al", 0.7536, 0.1572, 0.7266], ["O", 0.1856, 0.3145, 0.7582], ["Al", 0.4009, 0.4589, 0.8846], ["Al", 0.8547, 0.3531, 0.8363], ["O", 0.5119, 0.9842, 0.9595], ["O", 0.6281, 0.3545, 0.7479], ["O", 0.999, 0.7974, 0.7025], ["O", 0.6944, 0.0009, 0.7031], ["Al", 0.8223, 0.332, 0.666], ["Al", 0.8086, 0.6827, 0.8975], ["O", 0.9679, 0.879, 0.7625], ["Al", 0.3486, 0.4866, 0.9426], ["Al", 0.6715, 0.0083, 0.6641], ["O", 0.5345, 0.4804, 0.86], ["Al", 0.8918, 0.0711, 0.8342], ["Nb", 0.5145, 0.0417, 0.9153], ["O", 0.8018, 0.1764, 0.831], ["Al", 0.5073, 0.8213, 0.9509], ["O", 0.5019, 0.2947, 0.6909], ["Nb", 0.331, 0.4969, 0.6718], ["Al", 0.3222, 0.1753, 0.6848], ["O", 0.381, 0.578, 0.908], ["Nb", 0.276, 0.0134, 0.8639], ["Nb", 0.3309, 0.4703, 0.7819], ["O", 0.5178, 0.9144, 0.8102], ["O", 0.1886, 0.3653, 0.6493], ["O", 0.9491, 0.694, 0.9176], ["Al", 0.0259, 0.1813, 0.8865], ["Al", 0.9697, 0.9141, 0.7245], ["O", 0.0042, 0.9665, 0.9581], ["O", 0.4291, 0.8293, 0.9175], ["O", 0.7579, 0.2912, 0.7022], ["O", 0.382, 0.6133, 0.8127], ["O", 0.7332, 0.3918, 0.8546], ["O", 0.223, 0.4989, 0.7062], ["Nb", 0.0654, 0.5276, 0.7854], ["Al", 0.0007, 0.3346, 0.9458], ["O", 0.9619, 0.4737, 0.9591], ["O", 0.1426, 0.8102, 0.6519], ["O", 0.9408, 0.2355, 0.7211], ["Al", 0.4126, 0.9902, 0.7975], ["O", 0.974, 0.47, 0.6532], ["Al", 0.4744, 0.7723, 0.834], ["O", 0.0188, 0.4559, 0.8553], ["O", 0.234, 0.7752, 0.7121], ["O", 0.6572, 0.6866, 0.8131], ["O", 0.4767, 0.5117, 0.7563], ["O", 0.0728, 0.0868, 0.7174], ["O", 0.3055, 0.9814, 0.8268], ["O", 0.8132, 0.671, 0.9621], ["O", 0.1524, 0.6385, 0.9059], ["O", 0.8639, 0.409, 0.7994], ["O", 0.1083, 0.1234, 0.9088], ["Al", 0.8272, 0.8311, 0.9478], ["Al", 0.371, 0.9457, 0.7296], ["Al", 0.0134, 0.4716, 0.8931], ["O", 0.5518, 0.2359, 0.9124], ["Nb", 0.6115, 0.8106, 0.7185], ["O", 0.6749, 0.8398, 0.9613], ["Al", 0.6855, 0.0795, 0.7995], ["O", 0.3329, 0.17, 0.9572], ["Al", 0.2745, 0.6554, 0.7265], ["O", 0.2722, 0.1329, 0.6496], ["O", 0.544, 0.0887, 0.726], ["O", 0.5692, 0.1549, 0.8001], ["O", 0.85, 0.42, 0.909], ["O", 0.285, 0.0179, 0.7036], ["O", 0.7908, 0.9972, 0.7997], ["Al", 0.8278, 0.5217, 0.9409], ["O", 0.3844, 0.3638, 0.9161], ["O", 0.6843, 0.3547, 0.6502], ["Al", 0.2391, 0.2825, 0.8385], ["O", 0.7797, 0.6331, 0.6539], ["O", 0.4465, 0.8059, 0.7323], ["O", 0.3037, 0.1913, 0.8596], ["O", 0.8111, 0.1744, 0.6518], ["O", 0.0297, 0.3286, 0.9069], ["Al", 0.9348, 0.7028, 0.7687], ["O", 0.8767, 0.1793, 0.9604], ["Al", 0.685, 0.3067, 0.7804], ["O", 0.6918, 0.8712, 0.6519], ["Al", 0.1299, 0.7742, 0.9245], ["O", 0.9263, 0.9285, 0.8246], ["O", 0.2819, 0.3081, 0.6962], ["O", 0.2332, 0.574, 0.7612], ["Nb", 0.1225, 0.2742, 0.7209], ["O", 0.7743, 0.8149, 0.9104], ["O", 0.0923, 0.8663, 0.864], ["Al", 0.8245, 0.7044, 0.6887], ["O", 0.4405, 0.0059, 0.8779], ["O", 0.323, 0.9377, 0.7657], ["O", 0.1649, 0.7965, 0.9609], ["O", 0.5915, 0.8109, 0.8629], ["O", 0.3169, 0.6992, 0.8571], ["O", 0.6939, 0.5433, 0.7044], ["Al", 0.7116, 0.913, 0.8883], ["O", 0.9039, 0.7008, 0.8068], ["Al", 0.5934, 0.2556, 0.7153], ["Al", 0.3272, 0.6913, 0.8945], ["Nb", 0.7937, 0.8274, 0.7886], ["O", 0.1312, 0.4135, 0.8063], ["O", 0.1747, 0.3823, 0.9594], ["O", 0.3538, 0.6475, 0.6507], ["Nb", 0.6722, 0.5369, 0.8319], ["O", 0.6711, 0.0344, 0.9082], ["O", 0.4876, 0.4774, 0.6521], ["O", 0.2702, 0.4321, 0.8592], ["O", 0.7606, 0.6456, 0.7609], ["Al", 0.6909, 0.3769, 0.8918], ["O", 0.5105, 0.6446, 0.6999], ["O", 0.01, 0.6112, 0.756], ["O", 0.7999, 0.8295, 0.7085], ["O", 0.2346, 0.9581, 0.9138], ["O", 0.6806, 0.8338, 0.7579], ["O", 0.4741, 0.4657, 0.9631], ["Al", 0.1742, 0.062, 0.9345], ["O", 0.8218, 0.6785, 0.8601], ["O", 0.332, 0.3373, 0.8063], ["O", 0.6642, 0.3775, 0.9597], ["O", 0.8621, 0.0436, 0.8736], ["O", 0.5201, 0.0023, 0.6526], ["O", 0.7496, 0.1843, 0.7651], ["Al", 0.2067, 0.5371, 0.837], ["Al", 0.9617, 0.8036, 0.8384], ["Al", 0.1677, 0.8484, 0.6876], ["O", 0.6873, 0.5151, 0.9113], ["Al", 0.6273, 0.5124, 0.7415], ["O", 0.0633, 0.1949, 0.847], ["Al", 0.4949, 0.3368, 0.9407], ["Al", 0.6204, 0.4535, 0.6695], ["O", 0.3827, 0.6546, 0.963]]}, "definitions": "The barrier for holes is the channel's valence edge less the insulator's, and that for electrons is the insulator's conduction edge less the channel's. By our own rule, the glass's valence edge passes over one filled level for every 20 anions, which in oxides usually puts it 0.2 to 0.7 eV under the highest, and with nitrogen can put it further. Its conduction edge passes over up to as many empty levels that are spread over fewer than ten atoms.", "run_times": ["r²SCAN and HSE06 on the channel's crystal (4 atoms): 11 s on 16 vCPUs (Intel Xeon).", "melt, quench and vibrations of the glass with PET-MAD, 6 runs (119 atoms): 934 to 1,156 s each on 4 vCPUs (Intel Xeon).", "r²SCAN relaxation of the glass in the DFT code, 6 runs (119 atoms): 106 to 622 s each on 16 vCPUs (AMD EPYC, Intel Xeon).", "levels of the glass in the DFT code, once with HSE06 and twice with dielectric-dependent PBE0, 6 runs (119 atoms): 239 to 442 s each on 16 vCPUs (AMD EPYC, Intel Xeon).", "melt and quench of the insulator on the channel with PET-MAD, 10 runs (301 atoms): 897 to 3,770 s each on 16 vCPUs (AMD EPYC, Intel Xeon).", "r²SCAN relaxation of the stack in the DFT code, 10 runs (391 atoms): 380 to 1,003 s each on 16 vCPUs (AMD EPYC, Intel Xeon)."]}